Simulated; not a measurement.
{"formula": "HfCoIn", "space_group": "Cmcm", "property": "electric field gradients and quadrupole couplings", "method": {"name": "r²SCAN", "program": "dft", "known_error": "In our tests on 74 crystals, none a known magnet or with a U, 83 quadrupole couplings lay typically 10% from the measured ones, but small ones can be far off, and in four salts with nearly degenerate d orbitals Fe's Mössbauer splittings were mostly 1.6 to 3 times too large."}, "notes": ["The gradients are for atoms at rest. Vzz is the tensor's principal value of largest size. A coupling is the size of eQVzz/h, for the isotope's tabulated quadrupole moment Q (Stone, IAEA, INDC(NDS)-0833, 2021).", "Spin–orbit coupling is left out, which can move the gradients at and beside Hf and In. In our tests it moved some heavy elements' by next to nothing, and Bi's in Bi₂Se₃ by over half.", "The gradients are those of the magnetic state, whose order, uneven filling of the orbitals or slight distortion can give a site a gradient or an asymmetry that the structure's symmetry forbids. Where it makes a site's atoms differ, the largest is given. An NQR line leaves out the hyperfine field of that order, which would split it.", "The remaining notes are on the crystal's structure and ground state.", "r²SCAN puts the magnetic metals Cr, Fe and Co too low in energy beside many of their compounds, so one that has been made can seem unstable, most of all where that element is among its competing phases.", "r²SCAN can give a metal moments that are too large, or that the real one lacks, and can choose the wrong order."], "caution": "Some of these results are doubtful; see the notes after them.", "structure": {"cell": {"a": 3.218, "b": 16.511, "c": 4.127}, "sites": [["Hf", "4c", 0, 0.0787, 0.25], ["Co", "4c", 0, 0.4512, 0.25], ["In", "4c", 0, 0.2971, 0.25]], "relaxed_in": "r²SCAN", "starting_structure": "a calculated one from the Alexandria database"}, "values": {"sites": {"Hf": {"Vzz_1e21_V_per_m2": 18.5, "asymmetry": 0.82, "isotope": "177Hf", "quadrupole_coupling_size_MHz": 1506, "highest_NQR_line_MHz": 299}, "Co": {"Vzz_1e21_V_per_m2": 8.18, "asymmetry": 0.23, "isotope": "59Co", "quadrupole_coupling_size_MHz": 83.1, "highest_NQR_line_MHz": 17.7}, "In": {"Vzz_1e21_V_per_m2": -14.9, "asymmetry": 0.71, "Vzz_axis": "along b (towards a neighbouring Co)", "isotope": "115In", "quadrupole_coupling_size_MHz": 277, "highest_NQR_line_MHz": 44.3}}}, "ground_state": {"method": "r²SCAN", "program": "dft", "energy_above_hull_meV_per_atom": 69, "magnetic_order": "antiferromagnetic"}, "notes_on_the_results": {"notes": ["By Löwdin's projections, In's p orbital along the axis of Vzz holds 0.87 electrons, and the two across it 0.68 each on average. These counts move charge from anions to cations, so they compare only between sites with like neighbours, and to about 0.03 electron. In our tests an imbalance of under 0.2 electron followed the gradient poorly.", "At Hf and Co, a coarser mesh of k-points may change the gradient by up to a quarter, or by 0.04 × 10²¹ V/m² where it is small.", "Where the asymmetry is near 1, Vzz's sign and axis say little.", "The remaining notes are on the crystal's structure and ground state.", "Learned potentials relaxed some other structures of this formula and put them higher, and DFT didn't calculate them, so one may still be lower."]}, "run_times": {"this_property": ["r²SCAN single point with electric field gradients, 2 runs (6 atoms, spin-polarised): 1.9 min (1,800 k-points) and 3.3 min (3,500 k-points) on 16 vCPUs (AMD EPYC).", "r²SCAN single point (6 atoms, 810 k-points, spin-polarised): 3.8 min on 4 vCPUs (AMD EPYC).", "Together these used 99 vCPU-minutes."]}}